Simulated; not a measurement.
{"formula": "AgVTeO6", "space_group": "P-31c", "property": "electronic permittivity and Born charges", "method": {"name": "HSE06 perturbation theory, with the ions held, on the structure from r²SCAN", "program": "dft", "known_error": "In our tests of HSE06 on 19 crystals without moments, the electronic permittivity was typically 2% from the measured one, and at worst 35% too low."}, "notes": ["The indices and the reflectance, at normal incidence, hold well below the gap and above the vibrations, and the polarisability is by Clausius and Mossotti's relation. A single permittivity is a mean over directions, and the single index and the reflectance follow from the mean electronic permittivity. The principal indices are listed lowest first, and the birefringence is their spread.", "Tensors have x along a and y in the plane of a and b, and a Born tensor is that of the atom at its site's listed position, with a row for each direction of the field.", "The values leave out spin–orbit coupling.", "The remaining notes are on the crystal's structure and ground state.", "r²SCAN puts Cu's and Ag's filled d levels too high, so such a compound's gap is typically 0.8 to 1.5 eV too narrow, and can close."], "caution": "Some of these results are doubtful; see the notes after them.", "structure": {"cell": {"a": 5.098, "c": 10.062}, "sites": [["Ag", "2b", 0, 0, 0], ["V", "2c", "1/3", "2/3", 0.25], ["Te", "2d", "2/3", "1/3", 0.25], ["O", "12i", 0.0067, 0.3863, 0.1445]], "relaxed_in": "r²SCAN", "starting_structure": "a calculated one from the Alexandria database"}, "values": {"electronic_permittivity": 5.66, "refractive_index": 2.38, "principal_refractive_indices": [2.121, 2.499, 2.499], "birefringence": 0.378, "reflectance_below_the_gap": 0.167, "electronic_polarisability_Å3_per_formula_unit": 16.5, "electronic_permittivity_tensor": [[6.25, 0, 0], [0, 6.25, 0], [0, 0, 4.5]], "born_charges_e": [{"site": "Ag", "mean": 1.4, "tensor": [[1.38, -0.06, 0], [0.06, 1.38, 0], [0, 0, 1.45]]}, {"site": "V", "mean": 6.36, "tensor": [[7.43, 0, 0], [0, 7.43, 0], [0, 0, 4.21]]}, {"site": "Te", "mean": 5.22, "tensor": [[6.88, 0, 0], [0, 6.88, 0], [0, 0, 1.89]]}, {"site": "O", "mean": -2.16, "tensor": [[-2.69, -1.08, -0.28], [-1.42, -2.54, -0.53], [-0.31, -0.63, -1.26]]}]}, "ground_state": {"method": "r²SCAN", "program": "dft", "energy_above_hull_meV_per_atom": 36, "magnetic_order": "none"}, "notes_on_the_results": {"notes": ["Where the gap without exact exchange is narrow or closed, as it is here, HSE06's electronic permittivity can be far off.", "The structure's stability wasn't tested in HSE06. In r²SCAN a vibration at Γ is imaginary, at 104i cm⁻¹."]}, "run_times": {"this_property": ["HSE06 single point (18 atoms, 48 k-points): 21 s on 16 vCPUs (AMD EPYC).", "HSE06 DFPT permittivity and Born charges with their ground state (18 atoms, 48 k-points, further k-points of its own for the field's response): 74 s on 32 vCPUs (AMD EPYC).", "Together these used 45 vCPU-minutes."]}}